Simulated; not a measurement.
{"property": "how strain changes a point defect's energies", "host": "rock-salt ZrN", "formula": "ZrN", "defect": "Cd on a site of Zr", "symbol": "Cd_Zr", "method": "Plane-wave PAW DFT, in a supercell of 128 sites with 6×6×6 k-points, Methfessel–Paxton smearing of 0.2 eV and the defect's own symmetry, at 0 K and without vibrations, dispersion or spin–orbit coupling. It started on that site and was rattled and relaxed, and no other site was searched. PBEsol relaxed the atoms to 0.005 eV/Å without strain, and to 0.01 at each strain of the series. r²SCAN and RPBE each moved the atoms again, without strain. Each method has its own lattice and elastic constants, and its cutoff's middle is 510 eV in PBEsol, 570 eV in r²SCAN and 510 eV in RPBE. Each relaxed cell was searched for lower electronic states of that symmetry. A strained one starts from the unstrained structure and magnetic order, so another form may come lower under strain. Dipoles come from the stress less the perfect supercell's, averaged over the defect's own symmetry.", "known_error": "On about 4×4×4 k-points the main method (PBEsol, or RPBE in Fe, Co and Ni) missed 63 measured volumes of solutes and vacancies in elemental metals by just over 25% of their mean size on average, with every clear sign right, which narrowly fails a mark that was set beforehand. It was worst in iron and for both vacancies that were checked, whose contractions came out about twice the measured ones. No compound was checked. The series' departures from straight lines depend on the k-mesh, and are unsure.", "definitions": "Strain and stress are positive in tension. The conventional cell's a lies along x and its b in the plane of x and y, and tensors are listed as xx, yy, zz, yz, xz and xy. The elastic dipole is minus the formation energy's slope in the strain, with the atoms' chemical potentials fixed. The relaxation volume is that energy's slope in the pressure, where 1 Å³ is 6.24 meV/GPa. It's the crystal's change of volume at a fixed number of sites. An atom's listed neighbours are only its nearest, and may leave out bonds that are over about a tenth longer. Under biaxial strain the crystal is a film on the named plane with a free face, and under uniaxial stress a bar along the named direction with free sides, both by linear elasticity.", "notes": [], "host_crystal": {"space_group": "Fm-3m", "a_b_c_Å": {"PBEsol": [4.552, 4.552, 4.552], "r²SCAN": [4.586, 4.586, 4.586], "RPBE": [4.619, 4.619, 4.619]}, "volume_per_atom_Å3": {"PBEsol": 11.79, "r²SCAN": 12.06, "RPBE": 12.32}, "bulk_modulus_GPa": {"PBEsol": 269, "r²SCAN": 262, "RPBE": 237}, "elastic_constants_in_PBEsol_GPa": {"C11": 582, "C12": 112, "C44": 124}}, "structure_in_PBEsol": {"point_group_within_0.04_Å": "m-3m", "in_words": "One Cd has 6 N at 2.35 Å, and lies on a site of Zr, which in the perfect crystal has 6 neighbours at a mean 2.28 Å.", "nearest_atoms_Å": ["Cd 0.00 0.00 0.00", "N 2.35 0.00 0.00", "N 0.00 0.00 -2.35", "N 0.00 0.00 2.35", "N 0.00 -2.35 0.00", "N 0.00 2.35 0.00", "N -2.35 0.00 0.00"]}, "Bader_charges_and_volumes_in_PBEsol": "Cd +0.95 e and 13.0 Å³; the perfect host's N -1.87 e and 12.0 Å³; the perfect host's Zr +1.87 e and 11.6 Å³", "elastic_dipole_eV": {"PBEsol": [4.2, 4.2, 4.2, 0.0, 0.0, 0.0], "r²SCAN": [4.1, 4.1, 4.1, 0.0, 0.0, 0.0], "RPBE": [4.7, 4.7, 4.7, 0.0, 0.0, 0.0]}, "relaxation_volume_Å3": {"PBEsol": 2.5, "r²SCAN": 2.5, "RPBE": 3.2}, "slopes_of_the_formation_energy": {"meV_per_%_of_biaxial_strain": {"(0 0 1)": {"PBEsol": -68, "r²SCAN": -64, "RPBE": -73}}, "meV_per_%_of_strain_under_uniaxial_stress": {"[1 0 0]": {"PBEsol": -28, "r²SCAN": -26, "RPBE": -30}}}, "agreement_of_the_methods": "Each of the defect's volumes and slopes has 3 methods. Of the 3 that aren't close to zero, they agree on every sign, and their range is a median 13% of the largest size.", "series_in_PBEsol": {"hydrostatic_pressure": {"volume_change_%": [-1.5, 0.0, 1.5], "pressure_GPa": [4.17, 0.0, -3.89], "defect": {"change_in_formation_energy_meV": [62, 0, -64], "mean_distance_from_Cd_to_its_6_nearest_N_Å": [2.334, 2.348, 2.362]}}, "biaxial_strain_on_(0 0 1)": {"strain_%": [-2.0, -1.0, 0.0, 1.0, 2.0], "stress_GPa": [-14.84, -6.95, 0.0, 6.1, 11.43], "volume_change_per_unit_strain": 1.61, "defect": {"change_in_formation_energy_meV": [105, 60, 0, -76, -167], "mean_distance_from_Cd_to_its_6_nearest_N_Å": [2.32, 2.333, 2.348, 2.363, 2.379]}}, "uniaxial_stress_along_[1 0 0]": {"strain_%": [-1.0, 0.0, 1.0], "stress_GPa": [-5.77, 0.0, 5.15], "volume_change_per_unit_strain": 0.68, "defect": {"change_in_formation_energy_meV": [23, 0, -33], "mean_distance_from_Cd_to_its_6_nearest_N_Å": [2.342, 2.348, 2.354]}}}, "run_times": ["PBEsol relaxation, in the DFT code (128 atoms): 58 s on 32 vCPUs (AMD EPYC).", "PBEsol relaxation and search for lower states of the perfect supercell, in the DFT code (128 atoms): 114 s on 32 vCPUs (Intel Xeon).", "PBEsol relaxation and search for lower states, in the DFT code (128 atoms): 286 s on 32 vCPUs (Intel Xeon).", "PBEsol relaxations and searches for lower states under strain of the perfect supercell, in the DFT code, 3 runs (128 atoms): 236 to 870 s each on 32 vCPUs (AMD EPYC, Intel Xeon).", "PBEsol relaxations and searches for lower states under strain, in the DFT code, 3 runs (128 atoms): 723 to 1,581 s each on 32 vCPUs (AMD EPYC, Intel Xeon).", "r²SCAN relaxation and search for lower states of the perfect supercell, in the DFT code (128 atoms): 167 s on 32 vCPUs (Intel Xeon).", "r²SCAN relaxation and search for lower states, in the DFT code (128 atoms): 401 s on 32 vCPUs (AMD EPYC 9755).", "RPBE relaxation and search for lower states of the perfect supercell, in the DFT code (128 atoms): 165 s on 32 vCPUs (Intel Xeon).", "RPBE relaxation and search for lower states, in the DFT code (128 atoms): 226 s on 32 vCPUs (AMD EPYC)."]}